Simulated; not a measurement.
{"film": "amorphous In–Ga–Zn oxide (In:Ga:Zn = 5:1:3)", "defect": "an oxygen vacancy", "method": "Plane-wave PAW DFT in VASP 6.6.1, with the potentials In_d, Ga_d_GW, Zn, O and H, at 450 eV, in a periodic amorphous cell of about 72 metal atoms, made self-consistent at the one k-point (¼, ¼, ¼). Each run begins with a rough one in PBEsol, which in a charged cell gives a BRMIX warning, as it starts from neutral atoms. Every run is a single point at a structure that r²SCAN relaxed in our DFT code, in a cell that a learned potential had quenched. A defect's structure is a minimum from a search about one site. It needn't be the lowest there, nor its charge the stable one. The cell has one defect for about 100 O, and a uniform background cancels any charge. Its O are matched to the perfect film's by the least movement, which also names any vacant site, and a distance from the defect is from the nearest of that site and its H. r²SCAN and LAK are meta-GGAs, and HSE06 is a screened hybrid. A shift is a core electron's binding energy, as XPS sees it, less its element's mean in the perfect cell. An initial-state shift has no hole, and is that of the depth of r²SCAN's 1s level, for the metals too. A shift with the hole comes from the cost in total energy of taking an electron from one atom's O 1s, In 3d, Ga 2p or Zn 2p shell and out of the cell, while the valence electrons relax, without spin, and the atoms and the other core electrons are held. That cost less the 1s level's depth is set against its mean over eight O, or two atoms of that metal, drawn at random from the perfect cell, and the difference is added to the initial-state shift. A defect's cell is aligned with the perfect one on the levels of the half of the atoms that lie furthest from the defect. The atoms described are any hydroxyl's O, the nearest metal to any H on metal and, where electrons are trapped, the nearby metal or pair of metals whose spheres gain most s electrons in r²SCAN. Beside an H, those must also match the metals that hold the electrons in our DFT code. If that leaves no O or no metal, the most changed one is added, which is that within 4 Å whose 1s level the defect moves most, up or down. In, Ga and Zn count as bonded to O within 2.65, 2.35 and 2.5 Å, and to H within 2.45, 2.2 and 2.25, and H to O within 1.3.", "film's_making": "The film is modelled by 6 cubic, periodic and stoichiometric cells of 168 atoms, with no surface and no hydrogen of their own. A learned potential cooled each from a melt, at 10 K/ps from 1,900 to 700 K, at no pressure. 2 more of this film's cells were dropped for beginning to crystallise. r²SCAN relaxed the cells to zero pressure, though a cube keeps a shear stress of about 1 GPa, and aged them: it put a vacancy (neutral, and +2) or a proton at each O, or a hydride beside each metal atom, relaxed, undid that and relaxed again, and kept any form that was over 0.04 eV lower with no O–O or metal–metal bond. A wider search can still find lower ones. A sputtered or ALD film isn't made so, and its structure may differ.", "known_errors": "An initial-state shift can have the wrong sign beside a defect: in our first 450 or so defects, r²SCAN's hole added 0.4 to 1.0 eV at a hydroxyl, and took 0.3 to 1.0 eV from a metal with trapped electrons, 0.2 ± 0.1 from a hydride's metal and 0.1 ± 0.2 from an O beside a vacancy. Beside a charged defect that was alone, with no free carriers, the shifts would be roughly 0.2 eV higher for each positive charge and lower for each negative one, which can be 100% of them, and that isn't added. The few drawn atoms leave the zero of the shifts with a hole unsure by about 0.04 eV, or 8% of a shift of 0.5 eV. In five defects' cells, a cutoff of 600 eV or four k-points moved r²SCAN's shifts by at most 0.01 eV, or 2% of their mean size. Between gases, such shifts were within about 5% of those of PySCF with all electrons, though each metal had only two or three gases. No larger cell was tried, and no second code has repeated a film.", "lab_check": "Against hydroxyls' measured O 1s shifts in eight crystalline hydroxides and oxyhydroxides, r²SCAN's were 14% (0.16 eV) off on average, mostly too small, which passes our bar of 25%. LAK's and HSE06's were 12% off. In amorphous InGaZnO₄, ZnGa₂O₄ and ZnAl₂O₄, seven separations of O 1s from a metal's line, less the same in that metal's own oxide, were 92% (0.23 eV) off in r²SCAN, which misses that bar, though the sources themselves scatter by 0.1 to 0.3 eV. The shifts of metal–metal bonds in GaSe and InSe had the right sign and were 33% too small, but are too few for a test. No shift at a vacancy or a hydride was checked.", "series": "XPS shifts: oxygen vacancies in amorphous In–Ga–Zn oxide (In:Ga:Zn = 5:1:3)", "cell": {"name": "cell 1, site 108", "atoms_with_no_defect": "In40 Ga8 Zn24 O96", "side_Å": 12.89, "film's_density_g/cm³": 6.31}, "charge": "0", "metals_about_the_vacant_site_in_the_perfect_film": "In2GaZn", "atoms_within_4_Å_of_the_defect_or_described_below,_by_their_numbers_in_this_cell,_xyz_in_Å": "the vacant site: 0.00 0.00 0.00; Ga 41: -1.04 -1.26 -0.84; In 29: 1.58 0.08 -1.42; In 26: 0.38 -1.36 1.62; Zn 62: -0.30 2.49 0.15; O 89: 1.54 2.14 -0.56; O 80: -1.28 -0.36 2.46; O 154: -0.34 -2.83 0.01; O 153: -2.74 -1.09 0.02; O 137: 2.26 -1.91 0.71; O 90: -1.36 -1.21 -2.65; O 143: -1.03 2.53 -1.75; O 141: 1.71 -0.19 2.82; O 159: 1.67 -1.97 -2.14; O 147: 0.80 1.11 -3.17; Ga 40: -2.90 -0.81 1.83; Zn 58: 3.17 -0.30 1.62; In 31: -1.39 0.88 -3.18; O 104: -2.31 2.74 0.78; Zn 55: 1.56 -3.26 -0.68; O 133: -3.32 0.79 -1.92", "about_this_form": ["In r²SCAN this form's highest filled level lies 0.3 to 0.7 eV under the conduction edge. "], "atoms": [{"line": "O 1s of atom 80", "is": "the most changed O within 4 Å", "neighbours_(and_how_many_O_each_metal_has)": "Ga at 1.81 Å (4 O), Zn at 1.92 Å (4 O), In at 2.11 Å (5 O)", "from_the_defect_Å": 2.8, "in_the_perfect_film": "Ga at 1.83 Å (4 O), Zn at 1.96 Å (4 O), In at 2.19 Å (6 O), In at 2.40 Å (6 O)", "moved_from_there_Å": 0.72, "initial-state_shift_in_r²SCAN_eV": 0.17, "of_which_the_change_from_the_perfect_film_eV": -0.45, "shift_with_the_hole_eV": {"r²SCAN": 0.34, "LAK": 0.32, "HSE06": 0.34}}, {"line": "In 3d of atom 29", "is": "a metal with a share of the trapped electrons", "neighbours": "O at 2.15, 2.18, 2.18 and 2.23 Å; nearest metal Ga at 2.99 Å", "from_the_defect_Å": 2.12, "in_the_perfect_film": "O at 2.16, 2.16, 2.17, 2.20, 2.28 and 2.40 Å; nearest metal In at 3.21 Å", "moved_from_there_Å": 0.36, "s_electrons_gained_in_r²SCAN": 0.09, "initial-state_shift_in_r²SCAN_eV": 0.37, "of_which_the_change_from_the_perfect_film_eV": 0.17, "shift_with_the_hole_eV": {"r²SCAN": -0.24, "LAK": -0.24, "HSE06": -0.29}}, {"line": "Ga 2p of atom 41", "is": "a metal with a share of the trapped electrons", "neighbours": "O at 1.84, 1.91 and 1.92 Å; nearest metal In at 2.84 Å", "from_the_defect_Å": 1.83, "in_the_perfect_film": "O at 1.80, 1.88, 1.88 and 1.92 Å; nearest metal In at 2.91 Å", "moved_from_there_Å": 0.16, "s_electrons_gained_in_r²SCAN": 0.07, "initial-state_shift_in_r²SCAN_eV": 0.37, "of_which_the_change_from_the_perfect_film_eV": 0.18, "shift_with_the_hole_eV": {"r²SCAN": -0.34, "LAK": -0.38, "HSE06": -0.38}}], "other_atoms_within_4_Å": {"columns": "the atom (and its neighbours), its distance from the defect in Å, its initial-state shift in r²SCAN, and the change in that from the perfect film, in eV", "rows": ["In 26 (5 O, was 6 O) 2.15 0.12 0.21", "Zn 62 (4 O, was 5 O) 2.51 0.31 0.28", "O 89 (In3Zn) 2.69 0.04 0.19", "O 154 (InGaZn2) 2.86 0.39 -0.05", "O 153 (InGa2) 2.95 0.33 -0.20", "O 137 (InZn3) 3.04 -0.04 0.23", "O 90 (InGaZn) 3.21 0.03 0.02", "O 143 (In2Zn2) 3.25 -0.11 0.07", "O 141 (In2Zn2) 3.31 -0.50 -0.10", "O 159 (InGaZn) 3.36 -0.22 -0.24", "O 147 (In4) 3.46 -0.17 0.07", "Ga 40 (4 O) 3.52 0.06 -0.25", "Zn 58 (4 O) 3.58 0.15 0.12", "In 31 (6 O) 3.58 0.10 0.25", "O 104 (InZn3) 3.67 0.26 0.16", "Zn 55 (4 O) 3.68 -0.08 -0.04", "O 133 (In3Zn, was In3) 3.92 -0.55 0.25"]}, "initial-state_shifts_in_r²SCAN_of_the_cell's_95_O": {"mean_change_from_the_perfect_film_of_the_12_within_4_Å_eV": -0.01, "greatest_eV": {"here": 1.24, "at_the_same_sites_in_the_perfect_film": 1.18}, "number_over_+0.8_eV": {"here": 2, "at_the_same_sites_in_the_perfect_film": 2}}, "mean_seconds_for_one_hole_on_16_vCPUs,_with_the_last_two_starting_from_r²SCAN's_orbitals": {"the start in PBEsol": 262, "r²SCAN": 389, "LAK": 515, "HSE06": 2626}, "run_times": ["r²SCAN ground state, with core levels and field gradients, in VASP, 2 runs (167 to 168 atoms): 483 to 720 s each on 16 vCPUs (AMD EPYC, Intel Xeon).", "single points with a core hole in r²SCAN, then LAK, then HSE06, in VASP, 3 runs (167 atoms): 3,536 to 4,026 s each on 16 vCPUs (AMD EPYC, Intel Xeon).", "LAK ground state, with core levels and field gradients, in VASP (167 atoms): 664 s on 16 vCPUs (Intel Xeon).", "HSE06 ground state, with core levels and field gradients, in VASP (167 atoms): 3,311 s on 16 vCPUs (AMD EPYC)."]}